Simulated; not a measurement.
{"formula": "Pb2GdAl3O8", "space_group": "Pn-3m", "property": "band gap", "method": {"name": "HSE06, without phonons or spin–orbit coupling, but for the values that name the coupling", "program": "dft", "known_error": "In our tests on 56 compounds of Tl, Pb or Bi, HSE06 without spin–orbit coupling missed the measured gap by 0.5 eV on average, and was usually too wide."}, "notes": ["The least direct gap is taken within one spin.", "HSE06's band edges were sought on its k-mesh, at points where the ground state's bands lie at or near their edges, and where its own levels pointed to a narrower gap. So a place that symmetry doesn't fix is usually taken from those bands, and is only rough.", "That is with the moments along c, and is only an estimate, since a magnet's band edges may be other states in the two methods.", "Coordinates of k are in the reciprocal axes of the conventional cell.", "The remaining notes are on the crystal's structure and ground state.", "r²SCAN can choose the wrong magnetic order, or give one to a crystal that really has none."], "caution": "The crystal's structure or ground state is in some doubt; see the notes after the results.", "structure": {"origin_choice": 2, "cell": {"a": 9.484}, "sites": [["Pb", "8e", 0.3836, 0.3836, 0.3836], ["Gd", "4b", 0, 0, 0], ["Al", "12f", 0.5, 0.25, 0.75], ["O", "8e", 0.1393, 0.1393, 0.1393], ["O", "24k", 0.0923, 0.0923, 0.7641]], "relaxed_in": "r²SCAN", "starting_structure": "a measured one from the Crystallography Open Database"}, "values": {"band_gap_eV": 4.06, "gap_type": "indirect", "valence_top_at": "Γ", "conduction_bottom_at": "R", "least_direct_gap_eV": 4.37, "least_direct_gap_at": "near k = (0.49, 0.4, 0.38)", "band_gap_with_spin_orbit_eV": 3.55}, "ground_state": {"method": "r²SCAN", "program": "dft", "energy_above_hull_meV_per_atom": 22, "band_gap_eV": 3.34, "band_gap_with_spin_orbit_eV": 2.82, "magnetic_order": "ferromagnetic", "kind_of_order_is_decided_in_this_method": false}, "notes_on_the_results": {"notes": ["Both edges belong to the majority spin.", "The gap with spin–orbit coupling is HSE06's, less the 0.51 eV that the coupling takes from the gap in r²SCAN on this structure.", "The remaining notes are on the crystal's structure and ground state.", "The magnetic order is undecided, since the lowest states are too close to rank with confidence.", "The ground state's band edges weren't searched for again with spin–orbit coupling, so its gap with that may be too wide."]}, "run_times": {"this_property": ["HSE06 single point with band energies (56 atoms, 2×2×2 k-mesh, bands at 1 k-point, spin-polarised): 51 s on 32 vCPUs (AMD EPYC)."]}}